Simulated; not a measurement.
{"formula": "Nb2V4Zn3N3", "space_group": "C2/c", "property": "plasma frequency and Fermi velocity", "method": {"name": "r²SCAN", "program": "The DFT code and BoltzTraP2 26.3.1", "known_error": "In our tests on 28 metals, its plasma frequencies missed the measured ones by 13% in the median and were mostly too high, most of all in the magnets Fe and FeSn, at 1.7 and 2.6 times the measured."}, "notes": ["BoltzTraP2 interpolated the bands from 1587 irreducible k-points. The sums over the Fermi surface are at 300 K, without spin–orbit coupling. The plasma frequency is Drude's, unscreened. All electrons are taken to have one mean free path λ, which isn't calculated. Correlations that make electrons heavier are left out."], "values": {"plasma_frequency_eV": 2.53, "rms_fermi_velocity_1e5_m_per_s": 2.45, "resistivity_times_mean_free_path_1e-16_ohm_m2": 20.1, "lowest_plasma_frequency_eV": 1.86, "highest_plasma_frequency_eV": 2.85, "resistivity_times_mean_free_path_along_best_axis_1e-16_ohm_m2": 15.5, "resistivity_times_mean_free_path_along_worst_axis_1e-16_ohm_m2": 36.3}, "structure": {"cell": {"a": 8.776, "b": 5.068, "c": 13.148, "beta": 102.88}, "sites": [["Nb", "8f", 0.043, 0.0827, 0.8811], ["V", "8f", 0.107, 0.4145, 0.0743], ["V", "8f", 0.2268, 0.4156, 0.4254], ["Zn", "4e", 0, 0.428, 0.25], ["Zn", "8f", 0.2445, 0.1608, 0.2496], ["N", "4c", 0.25, 0.25, 0], ["N", "8f", 0.0783, 0.2347, 0.4998]], "relaxed_in": "r²SCAN", "starting_structure": "a calculated one from the Open Quantum Materials Database"}, "ground_state": {"method": "r²SCAN", "program": "dft", "energy_above_hull_meV_per_atom": 49, "magnetic_order": "none"}, "notes_on_the_results": {"notes": ["The plasma frequency is 2.85 eV along b, 2.76 at 4° from a and 1.86 at 4° from the normal to the ab plane, with a root mean square of 2.53. On their own k-mesh, these sums have 0.48 states per eV and atom at the Fermi level.", "The resistivity times λ is 15.5 × 10⁻¹⁶ Ω m² along b, 17.4 at 3° from a and 36.3 at 3° from the normal to the ab plane, with a harmonic mean of 20.1."]}, "run_times": {"this_property": ["r²SCAN single point with band energies, 8 runs (24 atoms, 160 k-points): from 21 s (bands at 86 k-points) to 2.2 min (bands at 794 k-points) on 16 vCPUs, summing to 10 min.", "BoltzTraP2, band interpolation and Boltzmann transport, 4 runs (24 atoms): from 3 s (8 bands, 86 irreducible k-points) to 10 s (9 bands, 1,587 irreducible k-points) on 4 vCPUs (AMD EPYC), summing to 19 s.", "Together these used 2.8 vCPU-hours."]}}